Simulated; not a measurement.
{"formula": "C12H10CdN6O3", "space_group": "P-1", "property": "electric field gradients and quadrupole couplings", "method": {"name": "r²SCAN+rVV10", "program": "dft", "known_error": "In our tests on 74 crystals, 83 quadrupole couplings of various elements lay typically 10% from the measured ones, and within 25% four times in five, though small ones can be far off."}, "notes": ["The gradients are for atoms at rest. Vzz is the tensor's principal value of largest size. A coupling is the size of eQVzz/h, for the isotope's tabulated quadrupole moment Q (Stone, IAEA, INDC(NDS)-0833, 2021). A site's number counts its element's sites in the structure's order.", "Our tests had no ²H, and no ¹⁴N in a molecule. Where water or a CH₃, NH₃ or NH₄ group turns, a measured coupling is an average, and can be far smaller.", "The remaining notes are on the crystal's structure and ground state.", "In a crystal of molecules, the gap in r²SCAN+rVV10 was typically 35 to 45% narrower than by G₀W₀ in our tests."], "caution": "Some of these results are doubtful; see the notes after them.", "structure": {"cell": {"a": 7.442, "b": 9.552, "c": 9.605, "alpha": 76.76, "beta": 90.02, "gamma": 74.07}, "sites": [["Cd", "2i", 0.0953, 0.267, 0.1304], ["C", "2i", 0.0361, 0.2064, 0.6096], ["C", "2i", 0.0748, 0.1931, 0.4703], ["C", "2i", 0.1002, 0.6691, 0.3712], ["C", "2i", 0.1482, 0.5815, 0.6253], ["C", "2i", 0.1966, 0.5622, 0.49], ["C", "2i", 0.2153, 0.0606, 0.4426], ["C", "2i", 0.2547, 0.8268, 0.9502], ["C", "2i", 0.2908, 0.6673, 0.0303], ["C", "2i", 0.2951, 0.9337, 0.552], ["C", "2i", 0.3858, 0.9495, 0.2756], ["C", "2i", 0.4254, 0.8127, 0.5195], ["C", "2i", 0.471, 0.82, 0.3784], ["O", "2i", 0.1001, 0.8865, 0.8784], ["O", "2i", 0.259, 0.1945, 0.9409], ["O", "2i", 0.3785, 0.8914, 0.9597], ["N", "2i", 0.0146, 0.7, 0.6443], ["N", "2i", 0.1728, 0.5881, 0.0146], ["N", "2i", 0.2426, 0.4556, 0.1049], ["N", "2i", 0.2626, 0.0667, 0.3071], ["N", "2i", 0.3975, 0.4543, 0.1731], ["N", "2i", 0.4309, 0.5866, 0.1279], ["H", "2i", 0.1088, 0.1211, 0.702], ["H", "2i", 0.1303, 0.6568, 0.2639], ["H", "2i", 0.2184, 0.5005, 0.722], ["H", "2i", 0.2547, 0.928, 0.661], ["H", "2i", 0.2754, 0.0892, 0.9386], ["H", "2i", 0.3061, 0.4654, 0.4774], ["H", "2i", 0.3886, 0.1941, 0.9624], ["H", "2i", 0.4168, 0.9606, 0.1645], ["H", "2i", 0.4311, 0.2712, 0.6549], ["H", "2i", 0.4879, 0.7149, 0.6055]], "relaxed_in": "r²SCAN+rVV10", "starting_structure": "a measured one from the Crystallography Open Database"}, "values": {"sites": {"Cd": {"Vzz_1e21_V_per_m2": -4.58, "asymmetry": 0.37}, "C1": {"Vzz_1e21_V_per_m2": 3.24, "asymmetry": 0.18}, "C2": {"Vzz_1e21_V_per_m2": 2.53, "asymmetry": 0.73}, "C3": {"Vzz_1e21_V_per_m2": 3.99, "asymmetry": 0.03}, "C4": {"Vzz_1e21_V_per_m2": 3.17, "asymmetry": 0.77}, "C5": {"Vzz_1e21_V_per_m2": 2.94, "asymmetry": 0.13}, "C6": {"Vzz_1e21_V_per_m2": 2.43, "asymmetry": 0.74}, "C7": {"Vzz_1e21_V_per_m2": 3.37, "asymmetry": 0.04}, "C8": {"Vzz_1e21_V_per_m2": -1.68, "asymmetry": 0.61}, "C9": {"Vzz_1e21_V_per_m2": 3.11, "asymmetry": 0.18}, "C10": {"Vzz_1e21_V_per_m2": 3.38, "asymmetry": 0.83}, "C11": {"Vzz_1e21_V_per_m2": 4.09, "asymmetry": 0.08}, "C12": {"Vzz_1e21_V_per_m2": 3.09, "asymmetry": 0.08}, "O1": {"Vzz_1e21_V_per_m2": -11.5, "asymmetry": 0.64, "isotope": "17O", "quadrupole_coupling_size_MHz": 7.13, "highest_NQR_line_MHz": 2.0}, "O2": {"Vzz_1e21_V_per_m2": -11.7, "asymmetry": 0.85, "isotope": "17O", "quadrupole_coupling_size_MHz": 7.25, "highest_NQR_line_MHz": 1.97}, "O3": {"Vzz_1e21_V_per_m2": -11.9, "asymmetry": 0.61, "isotope": "17O", "quadrupole_coupling_size_MHz": 7.34, "highest_NQR_line_MHz": 2.07}, "N1": {"Vzz_1e21_V_per_m2": -7.78, "asymmetry": 0.13, "Vzz_axis": "at 59° to its shortest bond (to C)", "isotope": "14N", "quadrupole_coupling_size_MHz": 3.85, "highest_NQR_line_MHz": 3.01}, "N2": {"Vzz_1e21_V_per_m2": -6.86, "asymmetry": 0.58, "Vzz_axis": "at 67° to its shortest bond (to N)", "isotope": "14N", "quadrupole_coupling_size_MHz": 3.39, "highest_NQR_line_MHz": 3.03}, "N3": {"Vzz_1e21_V_per_m2": -6.61, "asymmetry": 0.96, "Vzz_axis": "at 52° to its shortest bond (to N)", "isotope": "14N", "quadrupole_coupling_size_MHz": 3.26, "highest_NQR_line_MHz": 3.23}, "N4": {"Vzz_1e21_V_per_m2": -7.28, "asymmetry": 0.11, "Vzz_axis": "at 59° to its shortest bond (to C)", "isotope": "14N", "quadrupole_coupling_size_MHz": 3.6, "highest_NQR_line_MHz": 2.8}, "N5": {"Vzz_1e21_V_per_m2": -9.2, "asymmetry": 0.45, "Vzz_axis": "at 56° to its shortest bond (to N)", "isotope": "14N", "quadrupole_coupling_size_MHz": 4.55, "highest_NQR_line_MHz": 3.92}, "N6": {"Vzz_1e21_V_per_m2": -9.15, "asymmetry": 0.23, "Vzz_axis": "at 64° to its shortest bond (to N)", "isotope": "14N", "quadrupole_coupling_size_MHz": 4.52, "highest_NQR_line_MHz": 3.66}, "H1": {"Vzz_1e21_V_per_m2": 2.8, "asymmetry": 0.08, "isotope": "2H", "quadrupole_coupling_size_MHz": 0.194, "highest_NQR_line_MHz": 0.149}, "H2": {"Vzz_1e21_V_per_m2": 2.92, "asymmetry": 0.04, "isotope": "2H", "quadrupole_coupling_size_MHz": 0.202, "highest_NQR_line_MHz": 0.153}, "H3": {"Vzz_1e21_V_per_m2": 2.69, "asymmetry": 0.09, "isotope": "2H", "quadrupole_coupling_size_MHz": 0.186, "highest_NQR_line_MHz": 0.144}, "H4": {"Vzz_1e21_V_per_m2": 2.78, "asymmetry": 0.08, "isotope": "2H", "quadrupole_coupling_size_MHz": 0.192, "highest_NQR_line_MHz": 0.148}, "H5": {"Vzz_1e21_V_per_m2": 3.29, "asymmetry": 0.1, "isotope": "2H", "quadrupole_coupling_size_MHz": 0.228, "highest_NQR_line_MHz": 0.176}, "H6": {"Vzz_1e21_V_per_m2": 2.93, "asymmetry": 0.06, "isotope": "2H", "quadrupole_coupling_size_MHz": 0.203, "highest_NQR_line_MHz": 0.155}, "H7": {"Vzz_1e21_V_per_m2": 3.29, "asymmetry": 0.12, "isotope": "2H", "quadrupole_coupling_size_MHz": 0.227, "highest_NQR_line_MHz": 0.177}, "H8": {"Vzz_1e21_V_per_m2": 2.79, "asymmetry": 0.1, "isotope": "2H", "quadrupole_coupling_size_MHz": 0.193, "highest_NQR_line_MHz": 0.149}, "H9": {"Vzz_1e21_V_per_m2": 2.89, "asymmetry": 0.07, "isotope": "2H", "quadrupole_coupling_size_MHz": 0.2, "highest_NQR_line_MHz": 0.153}, "H10": {"Vzz_1e21_V_per_m2": 2.66, "asymmetry": 0.05, "isotope": "2H", "quadrupole_coupling_size_MHz": 0.183, "highest_NQR_line_MHz": 0.14}}}, "ground_state": {"method": "r²SCAN+rVV10", "program": "dft", "energy_above_hull_meV_per_atom": 211, "magnetic_order": "none"}, "notes_on_the_results": {"notes": ["By Löwdin's projections, N1's p orbital along the axis of Vzz holds 1.60 electrons, and the two across it 1.18 each on average; N5's p orbital along the axis of Vzz holds 1.49 electrons, and the two across it 1.06 each on average; N6's p orbital along the axis of Vzz holds 1.56 electrons, and the two across it 1.10 each on average. These counts move charge from anions to cations, so they compare only between sites with like neighbours, and to about 0.03 electron. In our tests such counts followed large changes of a gradient, but not always those of about 10%.", "Where the asymmetry is near 1, Vzz's sign and axis say little."]}, "run_times": {"this_property": ["r²SCAN+rVV10 single point with electric field gradients (64 atoms, 60 k-points): 59 s on 16 vCPUs (Intel Xeon).", "r²SCAN+rVV10 single point (64 atoms, 60 k-points): 71 s on 16 vCPUs (Intel Xeon).", "Together these used 35 vCPU-minutes."]}}